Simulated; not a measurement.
{"material": "amorphous Al₆₂Si₂₀B₁₈ oxide", "family": "silicate glasses and oxynitrides", "design": {"base": "Al", "second": "B", "second_percent": 18, "third": "Si", "third_percent": 20, "fourth": null, "fourth_percent": 0, "nitrogen": 0}, "nominal_atomic_percent": {"Al": 23.85, "B": 6.92, "O": 61.54, "Si": 7.69}, "method": "One cell of this glass, which learned potentials quenched from the melt and DFT then relaxed. One cell's values scatter about the glass's. Springs kept the hot anions from pairing. So fast a quench leaves more disorder than a real glass has, and the composition may really crystallise or unmix. VASP then calculated the cells in r²SCAN+rVV10 at one k-point, without spin. A cell counts as relaxed if no force is over 0.15 eV/Å. A learned potential proposes how the ions follow a strain or a field, and directions in which it slides are pinned. That can leave one cell's modulus a fifth too high. The moduli are Voigt's averages, an upper bound. Neighbours are counted within 1.32 times the cation's usual distance to its three nearest anions, and their means are over the cations. The mean bond length averages each kind of bond's median. The formation energy is from the elements' crystals and molecules, whose runs had their own cutoff and k-meshes, with no correction. The electrons' responses are plain r²SCAN's. The spectrum is of independent electrons on a finer mesh, with the empty bands raised by HSE06's shift. Tauc's line is fitted where α is 30,000 to 200,000 per cm, and no gap is given where it ends well below the cells' lowest transitions. The index is at 633 nm, from ε∞ in a finite field, with that spectrum's dispersion.", "check_against_measurements": {"summary": "Against measurements on dense films and bulk glasses of oxides and oxynitrides, this method's mean error, and its root-mean-square error in a change, were: density 1% low and 5% (45 cases); Young's modulus 18% low and 21% (29 cases); index 1% high and 3% (34 cases); dielectric constant κ 3% low and 37% (76 cases); Tauc gap 13% low and 23% (31 cases, and 1 with no value). Over amorphous materials of all sorts, they were 1% high and 2% for 50 bond lengths, and 1% high and 13% for 53 coordination numbers. No formation energy or thermal conductivity was compared.", "properties": {"density": {"bar": "met", "least_change_taken_as_resolved": "12%"}, "Young's modulus": {"bar": "missed, with an error in a change of 21% (23% among films), against a bar of 11% and 64% for predicting no change", "least_change_taken_as_resolved": "26%"}, "refractive index": {"bar": "missed, with an error in a change of 4.1% among films, against a bar of 3.5% and 19% for predicting no change", "least_change_taken_as_resolved": "7%"}, "dielectric constant κ": {"bar": "missed, with an error in a change of 37% (45% among films), against a bar of 15% and 90% for predicting no change", "least_change_taken_as_resolved": "57%"}, "Tauc gap": {"bar": "missed, with an error in a change of 23%, against a bar of 9% and 39% for predicting no change", "least_change_taken_as_resolved": "26%"}, "mean bond length": {"bar": "missed, with an error in a change of 2.7% among films, against a bar of 2% and 22% for predicting no change", "least_change_taken_as_resolved": "4%"}, "mean coordination number": {"bar": "missed, with an error in a change of 13% (15% among films), against a bar of 10% and 69% for predicting no change", "least_change_taken_as_resolved": "17%"}}}, "atoms_in_the_cell": {"Al": 23, "B": 7, "O": 59, "Si": 7}, "density_g_per_cm3": 2.658, "youngs_modulus_gpa": 103.766, "mean_coordination": 4.108, "mean_bond_length_angstrom": 1.706, "formation_energy_ev_per_atom": -2.998, "static_dielectric_constant": 5.785, "refractive_index": 1.585, "tauc_gap_ev": 6.08, "bulk_modulus_gpa": 64.976, "shear_modulus_gpa": 42.05, "electronic_dielectric_constant": 2.479, "hse06_gap_between_levels_at_gamma_ev": 5.642, "failures": [], "structure_from_the_learned_potential": {"cubic_cell_side_angstrom": 10.474, "positions_angstrom": {"Al": [[1.956, 3.58, 8.87], [2.44, 8.824, 0.361], [0.912, 6.216, 9.736], [4.418, 10.161, 5.297], [2.651, 4.132, 5.936], [1.096, 9.6, 6.197], [2.576, 1.415, 6.258], [9.767, 5.206, 7.975], [8.112, 4.801, 2.241], [8.556, 8.75, 5.825], [5.373, 2.708, 6.016], [5.933, 3.216, 2.674], [3.88, 6.002, 9.817], [0.967, 10.264, 2.849], [3.349, 4.128, 1.219], [8.669, 7.887, 2.889], [1.505, 0.648, 8.712], [0.141, 1.167, 0.144], [7.821, 2.91, 4.822], [9.083, 9.832, 8.376], [2.716, 2.416, 3.215], [6.955, 1.773, 8.041], [9.316, 2.298, 2.294]], "B": [[6.896, 5.646, 10.06], [6.607, 9.587, 7.157], [4.444, 1.093, 8.546], [9.392, 0.525, 4.603], [0.961, 7.747, 2.556], [4.892, 10.152, 0.191], [8.659, 7.407, 9.511]], "O": [[9.052, 3.783, 8.563], [3.129, 4.3, 9.988], [3.23, 0.728, 8.086], [9.877, 4.052, 2.575], [7.451, 6.805, 9.63], [3.928, 5.797, 1.335], [5.593, 5.457, 9.923], [2.083, 5.735, 5.945], [8.203, 4.611, 4.321], [0.988, 5.003, 8.421], [8.611, 6.424, 2.069], [2.475, 3.047, 7.287], [5.207, 2.031, 7.824], [4.491, 4.37, 5.953], [1.069, 0.72, 6.997], [2.652, 10.125, 5.415], [7.251, 8.429, 6.9], [10.272, 0.805, 1.881], [7.439, 0.06, 7.877], [8.352, 10.319, 5.075], [8.81, 8.71, 9.662], [5.229, 9.637, 3.876], [1.455, 10.135, 10.239], [10.333, 8.498, 2.875], [2.308, 0.871, 2.703], [7.268, 2.284, 9.627], [5.397, 9.934, 6.751], [9.761, 6.63, 9.105], [7.212, 2.63, 6.484], [9.138, 1.856, 4.148], [4.242, 2.976, 2.237], [3.442, 6.284, 8.176], [1.825, 8.157, 6.973], [7.633, 2.945, 2.278], [5.653, 10.265, 1.324], [7.594, 9.189, 2.66], [6.117, 2.837, 4.343], [6.521, 5.967, 5.664], [4.213, 7.2, 5.998], [0.525, 5.138, 0.525], [8.522, 7.374, 4.661], [4.238, 1.493, 5.477], [7.782, 4.666, 0.222], [2.205, 2.837, 4.829], [9.884, 9.126, 6.9], [0.195, 10.447, 4.521], [5.593, 7.659, 2.158], [1.93, 8.656, 2.119], [1.418, 2.159, 9.73], [9.074, 5.722, 6.528], [1.952, 3.891, 2.289], [4.469, 5.882, 3.859], [1.053, 6.395, 2.726], [6.231, 4.987, 2.332], [4.096, 9.082, 0.006], [2.255, 7.172, 10.234], [5.0, 0.697, 9.731], [9.993, 0.636, 9.058], [9.485, 2.595, 0.477]], "Si": [[2.807, 6.909, 6.834], [4.946, 5.899, 5.408], [5.093, 6.181, 2.409], [0.667, 4.935, 2.077], [8.09, 5.896, 5.313], [8.422, 3.31, 9.945], [5.996, 9.226, 2.542]]}}, "structure_relaxed_by_dft": {"cubic_cell_side_angstrom": 10.469, "positions_angstrom": {"Al": [[1.965, 3.574, 8.862], [2.443, 8.818, 0.357], [0.914, 6.209, 9.726], [4.414, 10.158, 5.301], [2.644, 4.131, 5.927], [1.086, 9.605, 6.186], [2.579, 1.416, 6.25], [9.765, 5.204, 7.967], [8.112, 4.796, 2.241], [8.547, 8.742, 5.829], [5.372, 2.712, 6.02], [5.93, 3.218, 2.677], [3.883, 6.004, 9.808], [0.962, 10.25, 2.846], [3.352, 4.126, 1.212], [8.675, 7.884, 2.885], [1.496, 0.65, 8.703], [0.15, 1.166, 0.151], [7.817, 2.911, 4.822], [9.076, 9.845, 8.379], [2.715, 2.411, 3.202], [6.961, 1.776, 8.037], [9.31, 2.29, 2.295]], "B": [[6.893, 5.645, 10.063], [6.59, 9.57, 7.165], [4.443, 1.092, 8.536], [9.38, 0.516, 4.604], [0.976, 7.73, 2.556], [4.897, 10.142, 0.185], [8.661, 7.41, 9.512]], "O": [[9.036, 3.786, 8.554], [3.13, 4.301, 9.977], [3.222, 0.731, 8.083], [9.876, 4.042, 2.579], [7.453, 6.806, 9.647], [3.927, 5.799, 1.328], [5.59, 5.453, 9.916], [2.073, 5.735, 5.937], [8.201, 4.61, 4.317], [0.985, 4.989, 8.421], [8.619, 6.418, 2.07], [2.482, 3.048, 7.279], [5.21, 2.037, 7.816], [4.483, 4.369, 5.952], [1.064, 0.734, 6.986], [2.651, 10.121, 5.414], [7.245, 8.414, 6.907], [10.259, 0.795, 1.882], [7.432, 0.061, 7.877], [8.335, 10.306, 5.07], [8.817, 8.717, 9.659], [5.242, 9.642, 3.886], [1.457, 10.135, 10.236], [10.34, 8.49, 2.87], [2.297, 0.868, 2.685], [7.26, 2.28, 9.63], [5.376, 9.917, 6.764], [9.762, 6.632, 9.096], [7.216, 2.633, 6.484], [9.133, 1.854, 4.151], [4.245, 2.972, 2.23], [3.439, 6.29, 8.166], [1.811, 8.164, 6.965], [7.629, 2.941, 2.285], [5.65, 10.262, 1.327], [7.605, 9.188, 2.65], [6.11, 2.85, 4.348], [6.512, 5.978, 5.645], [4.2, 7.21, 5.983], [0.526, 5.145, 0.53], [8.515, 7.378, 4.654], [4.247, 1.489, 5.483], [7.782, 4.662, 0.233], [2.209, 2.832, 4.819], [9.871, 9.14, 6.903], [0.189, 10.427, 4.523], [5.598, 7.658, 2.17], [1.941, 8.644, 2.111], [1.424, 2.161, 9.726], [9.057, 5.731, 6.53], [1.956, 3.881, 2.281], [4.452, 5.872, 3.854], [1.069, 6.38, 2.746], [6.231, 4.988, 2.335], [4.099, 9.07, 0.003], [2.253, 7.168, 10.225], [5.009, 0.688, 9.716], [9.993, 0.65, 9.055], [9.487, 2.593, 0.479]], "Si": [[2.797, 6.915, 6.827], [4.934, 5.899, 5.404], [5.087, 6.181, 2.41], [0.67, 4.929, 2.082], [8.082, 5.9, 5.305], [8.419, 3.308, 9.945], [6.004, 9.228, 2.547]]}}, "run_times": ["melt and quench on the learned potential PET-MAD-S 1.6 (with VASP's single points, to correct its pressure), 6 runs (96 to 104 atoms): 4,361 to 8,158 s each on 4 vCPUs (AMD EPYC, Intel Xeon).", "r²SCAN+rVV10 relaxation in VASP, 6 runs (96 to 104 atoms): 251 to 376 s each on 16 vCPUs (AMD EPYC, Intel Xeon).", "r²SCAN response to a field in VASP, 4 runs (96 to 104 atoms): 548 to 1,813 s each on 16 vCPUs (AMD EPYC, Intel Xeon).", "r²SCAN response to a field in VASP (again, by damped steps, as the Born charges had missed their sum rule) (104 atoms): 2,202 s on 16 vCPUs (AMD EPYC).", "r²SCAN+rVV10 force constants in VASP, 4 runs (96 to 104 atoms): 328 to 781 s each on 16 vCPUs (AMD EPYC).", "r²SCAN+rVV10 elastic constants in VASP, 6 runs (96 to 104 atoms): 564 to 1,057 s each on 16 vCPUs (AMD EPYC, Intel Xeon).", "HSE06 levels in VASP, 4 runs (96 to 104 atoms): 69 to 129 s each on 16 vCPUs (AMD EPYC, Intel Xeon).", "r²SCAN optical spectrum in VASP, 4 runs (96 to 104 atoms): 434 to 517 s each on 16 vCPUs (AMD EPYC)."]}